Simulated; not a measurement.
{"formula": "C8H2Cl5N", "space_group": "P2_1/m", "property": "spin–orbit splittings at the band edges", "method": {"name": "r²SCAN with spin–orbit coupling", "program": "dft", "known_error": "In our tests on 11 semiconductors with no atom heavier than tellurium, r²SCAN's split-off energies were typically 5% under the measured ones (in Carrier and Wei, arXiv:cond-mat/0403409), while its gaps are usually too narrow, and its spin splittings have had only one test against measurement (Sakano et al., arXiv:1205.3005)."}, "notes": ["The bands, and so the gap, were made self-consistent with spin–orbit coupling, with no atom moved.", "The crystal has an inversion, which with time reversal keeps every level twofold, so no band's spins are split.", "Coordinates of k are in the reciprocal axes of the conventional cell.", "The remaining notes are on the crystal's structure and ground state.", "In a crystal of molecules, the gap in r²SCAN+rVV10 was typically 35 to 45% narrower than by G₀W₀ in our tests."], "values": {"r²SCAN_gap_without_the_coupling_eV": 2.71, "r²SCAN_gap_with_the_coupling_eV": 2.71, "valence_top_at": "Γ", "conduction_bottom_at": "zone-boundary point k = (0.5, 0, 0)", "valence_spin_splitting_meV": 0, "valence_spin_splitting_coefficient_α_eV_Å": 0, "conduction_spin_splitting_meV": 0, "conduction_spin_splitting_coefficient_α_eV_Å": 0}, "structure": {"cell": {"a": 7.804, "b": 6.886, "c": 9.377, "beta": 98.2}, "sites": [["C", "2e", 0.0323, 0.25, 0.006], ["C", "2e", 0.0757, 0.25, 0.155], ["C", "2e", 0.6631, 0.25, 0.295], ["C", "2e", 0.7235, 0.25, 0.0246], ["C", "2e", 0.7683, 0.25, 0.1721], ["C", "2e", 0.8583, 0.25, 0.9412], ["C", "2e", 0.9358, 0.25, 0.3901], ["C", "2e", 0.9405, 0.25, 0.2353], ["H", "2e", 0.2097, 0.25, 0.2046], ["H", "2e", 0.5901, 0.25, 0.9731], ["N", "2e", 0.784, 0.25, 0.4277], ["Cl", "2e", 0.121, 0.25, 0.51], ["Cl", "2e", 0.1963, 0.25, 0.9013], ["Cl", "2e", 0.8109, 0.25, 0.7565], ["Cl", "4f", 0.4724, 0.539, 0.7088]], "relaxed_in": "r²SCAN+rVV10", "starting_structure": "a measured one from the Crystallography Open Database"}, "ground_state": {"method": "r²SCAN+rVV10", "program": "dft", "energy_above_hull_meV_per_atom": 194, "magnetic_order": "none"}, "notes_on_the_results": {"notes": ["Without the coupling, neither edge is a threefold level that lies clear of the other bands, so no split-off energy is given.", "The remaining notes are on the crystal's structure and ground state.", "Its volume ends 6% smaller than in the measured structure from which it began. The calculation leaves out thermal and zero-point expansion."]}, "run_times": {"this_property": ["r²SCAN single point (32 atoms, 24 k-points): 10 s on 4 vCPUs (AMD EPYC).", "r²SCAN single point (32 atoms, 80 k-points): 10 s on 16 vCPUs (AMD EPYC).", "r²SCAN single point with band energies, 2 runs (32 atoms, 24 k-points): 10 s (bands at 22 k-points) and 18 s (bands at 70 k-points) on 16 vCPUs.", "r²SCAN+SOC single point with band energies (32 atoms, 24 k-points, with a search for the band edges over many further k-points): 20 s on 16 vCPUs (AMD EPYC).", "Together these used 16 vCPU-minutes."]}}